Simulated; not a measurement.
{"formula": "Ca3VI8", "space_group": "R-3m", "property": "band gap", "method": {"name": "HSE06, without phonons or spin–orbit coupling, but for the values that name the coupling", "program": "dft", "known_error": "In our tests on 44 magnetic insulators of 3d metals, HSE06 missed the measured gap, mostly an edge of absorption, by 0.7 eV on average, and was usually too wide."}, "notes": ["Whether the gap is direct is judged in the zone of the magnetic cell, which is twice as large as the crystal's primitive cell and folds its bands.", "Excitations within a partly filled d shell can absorb light far below this gap.", "That is with the moments along c, and is only an estimate, since a magnet's band edges may be other states in the two methods.", "The remaining notes are on the crystal's structure and ground state.", "r²SCAN+U+rVV10 can choose the wrong magnetic order, or give one to a crystal that really has none."], "structure": {"cell": {"a": 8.746, "c": 20.948}, "sites": [["Ca", "9d", 0.5, 0, 0.5], ["V", "3b", 0, 0, 0.5], ["I", "6c", 0, 0, 0.2523], ["I", "18h", 0.156, 0.844, 0.5818]], "relaxed_in": "r²SCAN+U+rVV10 (U = 1 eV on V)", "starting_structure": "a calculated one from the Alexandria database"}, "values": {"band_gap_eV": 3.92, "gap_type": "direct", "least_direct_gap_eV": 3.92, "band_gap_with_spin_orbit_eV": 3.89, "sizes_of_the_largest_moments_within_atomic_spheres_μB": {"V": 2.73}}, "ground_state": {"method": "r²SCAN+U+rVV10", "program": "dft", "energy_above_hull_meV_per_atom": 18, "band_gap_eV": 2.94, "band_gap_with_spin_orbit_eV": 2.91, "magnetic_order": "antiferromagnetic"}, "notes_on_the_results": {"notes": ["The gap with spin–orbit coupling is HSE06's, less the 0.03 eV that the coupling takes from the gap in r²SCAN+U+rVV10 on this structure.", "The remaining notes are on the crystal's structure and ground state.", "The crystal's relaxation began in space group C2/m with 12 atoms in the primitive cell, and ended within 0.03 Å of the higher symmetry of space group R-3m.", "The spins lie 8.6 Å or more apart and hardly couple, so they would be paramagnetic at all but the lowest temperatures."]}, "run_times": {"this_property": ["HSE06 single point with band energies (24 atoms, 8 k-points, bands at 4 k-points, spin-polarised): 49 s on 32 vCPUs (AMD EPYC)."]}}